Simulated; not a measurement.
{"formula": "LiCdInF6", "space_group": "P4_2nm", "property": "orbital make-up of the electronic states", "method": {"name": "r²SCAN, with Löwdin's projections of the states", "program": "our DFT code", "known_error": "In our tests on 61 crystals, our DFT code and VASP agreed within 0.05 eV on a centre and 1 point on a share nine times in ten, but another choice of orbitals often changes a share by 10 to 60% of itself, and typically moves a centre by 0.1 eV, or by 0.3 for an early metal's d and 0.7 for a metal's p."}, "notes": ["Our DFT code projects the states on free atoms' orbitals, made orthogonal by Löwdin's method, and our own script averages over energy, so counts and shares are approximate.", "A shell's centre is the mean energy of the middle 80% of its filled states, over all its element's atoms, and its marks are the means around their 10% and 90% points. Its count includes its share of the bonds, so a formally empty shell has one too.", "What a shell has below the lowest energy that is counted, as in the 2s bands of N, O and F, is left out, so its count can be short.", "In our tests against measurement (in arXiv:1505.05245 and arXiv:2007.11150), r²SCAN put the d states of Zn and Cd 1.6 to 3.2 eV too high.", "Energies are from the valence-band top, and states are counted down to −12 eV, or −17 for Cd 4d and In 5s. A shell may have gaps between its marks, so its centre is a mean and needn't be a level. Weight in a distant band can pull a mark far out, and the centre too.", "The shares of the highest filled and the lowest empty state are means over any states that are degenerate with them. Those within 0.3 eV can differ, since a flatter band nearby can outweigh that state.", "These states are calculated without spin–orbit coupling, which would split In 5p.", "The remaining notes are on the crystal's structure and ground state.", "The gap of a halide in r²SCAN is typically 25 to 35% too narrow, by our tests."], "caution": "Some of these results are doubtful; see the notes after them.", "values": {"filled_shells": {"Cd 4d": {"electrons_per_atom": 10.0, "centre_eV": -4.5, "lower_mark_eV": -5.1, "upper_mark_eV": -1.7}, "In 5s": {"electrons_per_atom": 0.4, "centre_eV": -4.21, "lower_mark_eV": -5.2, "upper_mark_eV": -3.1}, "In 5p": {"electrons_per_atom": 0.5, "centre_eV": -2.54, "lower_mark_eV": -4.2, "upper_mark_eV": -1.4}, "F 2p": {"electrons_per_atom": 5.7, "centre_eV": -1.64, "lower_mark_eV": -3.7, "upper_mark_eV": -0.6}}, "shares_within_0.3_eV_of_the_valence_band_top_percent": {"F 2p": 81, "Cd 4d": 17, "the rest": 1}, "shares_within_0.3_eV_of_the_conduction_band_bottom_percent": {"In 5s": 25, "F 2p": 9, "In 5p": 1, "the rest": 64}, "shares_of_the_highest_filled_state_percent": {"F 2p": 80, "Cd 4d": 19, "the rest": 1}, "shares_of_the_lowest_empty_state_percent": {"In 5s": 25, "F 2p": 8, "the rest": 67}}, "structure": {"cell": {"a": 4.917, "c": 9.862}, "sites": [["Li", "2a", 0, 0, 0], ["Cd", "2a", 0, 0, 0.3313], ["In", "2a", 0, 0, 0.6647], ["F", "4c", 0.1844, 0.1844, 0.8315], ["F", "4c", 0.2008, 0.2008, 0.1555], ["F", "4c", 0.2032, 0.2032, 0.5088]], "relaxed_in": "r²SCAN", "starting_structure": "a calculated one from the Alexandria database"}, "ground_state": {"method": "r²SCAN", "program": "our DFT code", "energy_above_hull_meV_per_atom": 30, "magnetic_order": "none"}, "notes_on_the_results": {"notes": ["The rest of the states lies in shells that aren't named, such as most elements' outer s, or in no orbital, as between the atoms. At the conduction-band bottom it is so large that the named shells are a poor description. Most metals' empty p shells aren't projected on, so their neighbours' counts and shares take in part of that weight."]}, "run_times": {"this_property": ["Our DFT code, r²SCAN single point with density of states (18 atoms, 75 k-points, 726-point k-mesh for the density of states): 37 s on 16 vCPUs (Intel Xeon)."]}}